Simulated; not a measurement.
{"step": "Si–Si + HF → Si–F + H–Si", "site": "a vacancy of O", "place": "5.7 Å into the amorphous SiO₂ from interface 1, strained Si₀.₅Ge₀.₅(001) under SiO₂", "stack": "SiO₂ on strained Si₀.₅Ge₀.₅(001)", "series": ["the reactions of one O vacancy (at O153, a vacancy of O) in a stack of SiO₂ on strained Si₀.₅Ge₀.₅(001), by the reagent", "the step Si–Si + HF → Si–F + H–Si, at the O vacancy of amorphous SiO₂ in a stack of SiO₂ on strained Si₀.₅Ge₀.₅(001), by its depth at interface 1, strained Si₀.₅Ge₀.₅(001) under SiO₂", "Si–Si + HF → Si–F + H–Si, at the vacancy that O153 leaves in a stack of SiO₂ on Si(001) (model 3), and in stacks of the same bonding, by the channel's share of Ge"], "model": "The clean cell has 208 atoms and is 10.9 × 10.9 Å in the plane. It repeats 18 Å of Si₀.₅Ge₀.₅ and 12 Å of amorphous SiO₂, with no vacuum. In the plane the Si₀.₅Ge₀.₅ has r²SCAN's lattice constant of Si (a = 5.444 Å). The alloy is ordered, but its atoms that bond to the film's anions are all Si, and so are those that bear H. Its band edges are those of a 16-atom cell, which in r²SCAN lay within 0.06 eV (about 10% of the gap) of the mean of six random 64-atom ones. The film is one small, fully bonded network of about 2.2 g/cm³, which stands in for the glass. The channel's atoms with one, two and three bonds to O number 2, 5 and 2 at interface 1, and 2, 5 and 0 at interface 2. The cell has the bonds of a model of SiO₂ on Si(001). That is one of 48 networks that were annealed by switching bonds under a model of springs, with six H atoms on chosen sorts of site. The learned potential PET-MAD relaxed the lowest, and r²SCAN chose among eight for a low energy, a clean gap, a small field in the channel and a usual density. The cell was aged until 47 anneals and pushes with PET-MAD proposed nothing that r²SCAN put 0.01 eV lower. r²SCAN then relaxed its atoms and its period. A real interface has many local structures, and this is only one. The disorder of so small a cell leaves a built-in field of about 0.5 V/nm in the film, in HSE06, which shifts its levels with depth.", "method": "Plane-wave PAW DFT in our DFT code, with waves that fade out about a cutoff of 510 eV and end at 561, the one k-point (¼, ¼, ¼) and 0.01 eV of Gaussian smearing. A model of springs sketched routes for this step, with its possible partners and the sides from which they meet. A learned potential followed those, and proposed 4 routes. The meta-GGA r²SCAN took a single point at each one's top, and relaxed the ends of each, with all atoms free in a fixed lattice. It ran a climbing-image nudged elastic band of five inner images on 3 of them, and the one with about the lowest top is given, with a preference for the named bonds and for low ends. The screened hybrid HSE06 then relaxed that route's ends and band again. The values in the double range-separated hybrid HISS are single points on HSE06's structures. The values in r²SCAN+rVV10 and the GGA RPBE are single points on r²SCAN's structures. The periodic images of each stage's fitted dipole are removed by this study's own model of layered dielectrics. Every functional's start, top and end were solved with a search for lower electronic states. This is one step at one site of one model, and another mechanism can be lower. The energies have no vibrations, tunnelling or temperature.", "known_errors": "Against 10 measured activation energies of H₂'s reaction with dangling bonds and of the H's loss, with zero-point terms, HSE06 was 0.35 eV off on average (16% of their size). That missed our marks, but beat predicting no change between like cases. The others' mean misses were: HISS 0.36 eV (17%), r²SCAN 0.39 eV (18%). At the Si and Ge of a channel, its barriers counted from H₂ in the gas were on average 0.33 eV too low (21%), and its energies to free an H atom 0.48 eV too high (18%). Some of the measured barriers count from H₂ dissolved in the oxide, which could move that first error by 0.1 eV (6%) either way. Those are all in Si, SiGe, SiC or SiO₂, and no other material's, passivant's or step's energy was checked. In 162 cases drawn at random, a wider search from another seed found a top over 0.1 eV lower in r²SCAN for 11, by up to 1.05 eV (65% of its barrier). In 124 cases, VASP's r²SCAN barrier on the same structures differed by 0.01 eV on average (0.9%). A site alone was relaxed once from the clean stack's structure, with no search for lower forms. ", "notes": ["In r²SCAN another route's start, with the reactants placed otherwise, lies 0.23 eV under this one's, so the barrier from there is that much higher."], "conventions": "The reaction energy is the end's less the start's. Each is this route's own local minimum, with the reactants or the products side by side, and their lowest form can lie well under it. Atoms keep their numbers in the clean stack, but for added ones and the site's own H, which follow those, and z runs across the layers. Each near atom is given in one periodic image, so a bond may cross the cell's edge. An IAO charge is an atom's charge in our DFT code's intrinsic atomic orbitals.", "bonds_in_HSE06": {"broken": ["Si118–Si137", "F209–H210"], "formed": ["Si118–F209", "Si137–H210"]}, "barrier_eV": {"HSE06": 1.31, "HISS": 1.35, "r²SCAN": 1.22, "r²SCAN+rVV10": 1.24, "RPBE": 1.3}, "reverse_barrier_eV": {"HSE06": 3.86, "HISS": 4.36, "r²SCAN": 3.76, "r²SCAN+rVV10": 3.73, "RPBE": 3.04}, "reaction_energy_eV": {"HSE06": -2.55, "HISS": -3.01, "r²SCAN": -2.54, "r²SCAN+rVV10": -2.49, "RPBE": -1.73}, "eV over the neutral site alone and HF in the gas": {"start": {"HSE06": 0.17, "HISS": 0.11, "r²SCAN": -0.06, "r²SCAN+rVV10": -0.21, "RPBE": 0.57}, "top": {"HSE06": 1.48, "HISS": 1.45, "r²SCAN": 1.17, "r²SCAN+rVV10": 1.02, "RPBE": 1.88}, "end": {"HSE06": -2.38, "HISS": -2.91, "r²SCAN": -2.6, "r²SCAN+rVV10": -2.71, "RPBE": -1.16}}, "agreement_of_the_functionals": {"spread_of_the_barrier": "0.13 eV, or 10% of HSE06's barrier", "all_give_the_reaction_energy_one_sign": true}, "paths": {"HSE06": {"distance_along_it_angstrom": [0.0, 0.94, 1.93, 2.87, 4.13, 5.64, 6.98], "uncorrected_energy_eV": [0.0, 0.24, 0.68, 1.31, -1.34, -2.37, -2.55], "lengths_angstrom": {"Si118–Si137": [2.53, 2.57, 2.79, 3.07, 3.54, 3.87, 3.91], "Si118–F209": [2.72, 2.72, 2.75, 2.13, 1.62, 1.58, 1.58], "Si137–H210": [3.08, 2.42, 2.17, 1.83, 1.43, 1.45, 1.45], "F209–H210": [0.95, 0.93, 0.94, 1.12, 1.86, 2.13, 2.26]}}, "r²SCAN": {"distance_along_it_angstrom": [0.0, 1.2, 2.57, 3.74, 4.78, 5.89, 7.02], "uncorrected_energy_eV": [0.0, 0.45, 1.22, -1.11, -2.02, -2.42, -2.54], "lengths_angstrom": {"Si118–Si137": [2.51, 2.63, 3.03, 3.46, 3.73, 3.84, 3.88], "Si118–F209": [2.71, 2.81, 2.21, 1.64, 1.6, 1.58, 1.59], "Si137–H210": [3.07, 2.28, 1.8, 1.44, 1.44, 1.45, 1.46], "F209–H210": [0.95, 0.93, 1.17, 1.87, 2.04, 2.18, 2.28]}}}, "hydrogen's_vibrations_in_r²SCAN": {"moving_atoms_with_all_others_held": ["H210"], "harmonic_modes_per_cm": {"start": [716, 857, 3257], "top": ["786i", 793, 1541], "end": [779, 997, 2327]}, "zero_point_energy_to_add_eV": {"barrier": {"H": -0.155, "D": -0.109}, "reverse_barrier": {"H": -0.11, "D": -0.078}, "reaction_energy": {"H": -0.045, "D": -0.032}}}, "rates": {"about": "Estimates as (kT/h) exp(−barrier/kT), with any zero-point term above, and with no entropy or tunnelling. They are for atoms that already lie as at that end, so the supply of a reactant isn't in them. A barrier under 0.15 eV has none, nor has a path with no top between its ends, or an end that is held or that lies over a dip. The isotope ratio is from the harmonic partition functions of the modes above. An error of 0.1 eV is a factor of 18 at 125 °C, and of 6 at 400 °C.", "forward at 125 °C": {"log10_per_second": {"HSE06": -1.7, "HISS": -2.2, "r²SCAN": -0.6, "r²SCAN+rVV10": -0.8, "RPBE": -1.6}, "spread_in_decades": 1.6, "rate_over_that_with_D_for_every_moving_H": 4.0}, "forward at 400 °C": {"log10_per_second": {"HSE06": 4.5, "HISS": 4.2, "r²SCAN": 5.2, "r²SCAN+rVV10": 5.0, "RPBE": 4.6}, "spread_in_decades": 1.0, "rate_over_that_with_D_for_every_moving_H": 2.4}, "reverse at 125 °C": {"log10_per_second": {"HSE06": -34.5, "HISS": -40.9, "r²SCAN": -33.3, "r²SCAN+rVV10": -32.9, "RPBE": -24.2}, "spread_in_decades": 16.7, "rate_over_that_with_D_for_every_moving_H": 2.7}, "reverse at 400 °C": {"log10_per_second": {"HSE06": -14.9, "HISS": -18.7, "r²SCAN": -14.2, "r²SCAN+rVV10": -14.0, "RPBE": -8.8}, "spread_in_decades": 9.9, "rate_over_that_with_D_for_every_moving_H": 1.9}}, "electrons_in_HSE06": {"gap of Si₀.₅Ge₀.₅, eV": 0.74, "start": {"iao_charges": {"F209": -0.49, "H210": 0.45, "Si118": 1.41, "Si137": 1.39}}, "top": {"iao_charges": {"F209": -0.52, "H210": 0.18, "Si118": 1.64, "Si137": 1.42}}, "end": {"iao_charges": {"F209": -0.54, "H210": -0.18, "Si118": 1.91, "Si137": 1.58}}}, "ends_in_HSE06": {"start": [{"atom": "F209", "bonds_angstrom": {"H210": 0.949}}, {"atom": "H210", "bonds_angstrom": {"F209": 0.949}}, {"atom": "Si118", "bonds_angstrom": {"O176": 1.616, "O194": 1.649, "O159": 1.659, "Si137": 2.526}, "bond_angles_degrees": [104.9, 105.3, 105.6, 106.4, 107.7, 125.9]}, {"atom": "Si137", "bonds_angstrom": {"O193": 1.639, "O198": 1.645, "O201": 1.653, "Si118": 2.526}, "bond_angles_degrees": [100.8, 103.6, 108.2, 108.9, 114.8, 120.1]}], "end": [{"atom": "F209", "bonds_angstrom": {"Si118": 1.581}}, {"atom": "H210", "bonds_angstrom": {"Si137": 1.455}}, {"atom": "Si118", "bonds_angstrom": {"F209": 1.581, "O176": 1.595, "O194": 1.607, "O159": 1.617}, "bond_angles_degrees": [103.0, 104.4, 108.5, 111.1, 111.8, 117.7]}, {"atom": "Si137", "bonds_angstrom": {"H210": 1.455, "O201": 1.613, "O198": 1.626, "O193": 1.629}, "bond_angles_degrees": [102.4, 103.3, 109.1, 109.6, 115.7, 116.8]}]}, "near_atoms_in_HSE06_angstrom": {"start": {"H210": [-1.23, 1.52, -0.48], "F209": [-0.37, 1.43, -0.07], "Si137": [-0.36, -1.42, -0.68], "Si118": [0.86, -0.53, 1.34], "O198": [-1.86, -0.79, -0.92], "O176": [2.28, 0.02, 0.81], "O201": [0.29, -1.25, -2.19], "O159": [0.3, 0.62, 2.39], "O194": [1.16, -1.86, 2.28], "O193": [-0.53, -3.02, -0.36], "O179": [1.83, 2.2, -1.64], "O206": [-2.41, 1.67, -1.52], "Si117": [-2.82, 0.1, -1.86], "Si140": [-0.68, 1.87, 2.78], "O143": [-2.17, 1.23, 2.61], "O163": [-0.35, 3.2, 1.91], "O169": [-0.46, 3.47, -1.98], "Si122": [1.07, 3.63, -1.56], "Si121": [3.84, 0.42, 0.77], "Si135": [-1.87, 2.91, -2.47], "O164": [-3.51, -1.04, 2.16], "O180": [-2.26, -3.29, 1.57], "Si125": [0.52, -1.54, -3.79], "O149": [1.13, 4.21, -0.06], "Si132": [-1.33, -4.12, 0.53], "Si130": [-3.07, 0.04, 3.28], "O200": [-2.63, -0.08, -3.46], "O204": [3.62, 0.65, -2.71], "Si116": [1.42, -2.42, 3.77], "O146": [2.67, -1.6, 4.45], "O188": [-1.66, -4.5, -2.72]}, "top, those over 0.1 Å from the start": {"H210": [0.0, 0.0, 0.0], "F209": [0.05, 1.09, 0.25], "Si137": [-0.44, -1.53, -0.89], "Si118": [0.97, -0.32, 1.55], "O198": [-1.94, -0.95, -1.1], "O176": [2.4, 0.08, 0.98], "O201": [0.25, -1.35, -2.36], "O159": [0.44, 0.7, 2.71], "O206": [-2.53, 1.58, -1.56], "Si117": [-2.9, 0.05, -1.94], "Si140": [-0.64, 1.92, 2.87], "O169": [-0.46, 3.33, -1.86], "Si121": [3.95, 0.44, 0.78], "Si135": [-1.87, 2.8, -2.41], "Si125": [0.5, -1.6, -3.96], "O200": [-2.72, -0.11, -3.55], "O204": [3.57, 0.56, -2.74]}, "end, those over 0.1 Å from the start": {"H210": [0.71, -0.85, -0.87], "F209": [-0.21, -0.44, 1.15], "Si137": [-0.48, -1.56, -1.31], "Si118": [1.11, -0.23, 2.0], "O198": [-1.9, -0.79, -1.14], "O176": [2.36, 0.14, 1.08], "O201": [-0.3, -1.62, -2.91], "O159": [0.71, 1.0, 2.98], "O194": [1.38, -1.66, 2.68], "O193": [-0.55, -3.01, -0.56], "O179": [1.77, 2.08, -1.58], "O206": [-2.63, 1.67, -1.62], "Si117": [-2.95, 0.11, -1.97], "Si140": [-0.53, 2.06, 2.98], "O143": [-1.9, 1.24, 2.68], "O163": [-0.26, 3.25, 1.91], "O169": [-0.49, 3.34, -1.82], "O164": [-3.33, -1.0, 2.2], "O180": [-2.17, -3.29, 1.5], "Si125": [0.38, -1.75, -4.36], "O149": [1.24, 4.16, -0.06], "Si132": [-1.3, -4.08, 0.39], "Si130": [-2.89, 0.11, 3.29], "O200": [-2.82, -0.05, -3.59], "O204": [3.41, 0.46, -2.76], "Si116": [1.47, -2.41, 4.11], "O146": [2.59, -1.57, 4.94], "O188": [-1.6, -4.46, -2.87]}}, "other_routes_in_r²SCAN": ["Its top lies 0.10 eV over the given one's.", "Its top lies 0.12 eV over the given one's."], "run_times": ["r²SCAN relaxation in our DFT code (208 atoms): 57 s on 16 vCPUs (AMD EPYC).", "r²SCAN single point with a search for lower states in our DFT code, 2 runs (207 to 208 atoms): 113 to 299 s each on 16 vCPUs (AMD EPYC, Intel Xeon).", "sketches of the reaction's routes from a model of springs: 3 s on 2 vCPUs (Intel Xeon).", "searches for saddles and their ends with a learned potential, and not DFT (209 atoms): 65 s on one shared H100.", "r²SCAN single point in our DFT code, 4 runs (209 atoms): 36 to 53 s each on 16 vCPUs (AMD EPYC, Intel Xeon).", "r²SCAN relaxation of a reaction's end in our DFT code, 9 runs (207 to 209 atoms): 58 to 123 s each on 16 vCPUs (AMD EPYC, AMD EPYC 9755, Intel Xeon, Intel Xeon 6975P-C).", "r²SCAN elastic band in our DFT code, 3 runs (209 atoms): 694 to 1,244 s each on 16 vCPUs (AMD EPYC, Intel Xeon 6975P-C).", "r²SCAN single point with a search for lower states in our DFT code, 3 runs (209 atoms): 11 s each on one H100.", "HSE06 relaxation in our DFT code (208 atoms): 292 s on 16 vCPUs (AMD EPYC).", "HSE06 single point with a search for lower states in our DFT code (208 atoms): 31 s on one H200.", "HSE06 relaxation of a reaction's end in our DFT code, 2 runs (209 atoms): 13 to 15 s each on one H100.", "HSE06 elastic band in our DFT code (209 atoms): 106 s on one H100.", "HSE06 single point with a search for lower states in our DFT code, 3 runs (209 atoms): 34 to 35 s each on one H100.", "HSE06 relaxation of a reaction's end in our DFT code (207 atoms): 464 s on 16 vCPUs (Intel Xeon 6975P-C).", "HSE06 single point with a search for lower states in our DFT code (207 atoms): 589 s on 32 vCPUs (AMD EPYC).", "HISS single point with a search for lower states in our DFT code, 4 runs (208 to 209 atoms): 48 to 64 s each on one H100.", "HISS single point with a search for lower states in our DFT code (207 atoms): 606 s on 32 vCPUs (AMD EPYC).", "RPBE single point with a search for lower states in our DFT code, 3 runs (209 atoms): 10 s each on one H100.", "RPBE single point with a search for lower states in our DFT code, 2 runs (207 to 208 atoms): 84 to 106 s each on 16 vCPUs (AMD EPYC).", "r²SCAN+rVV10 single point with a search for lower states in our DFT code, 3 runs (209 atoms): 11 s each on one H100.", "r²SCAN+rVV10 single point with a search for lower states in our DFT code, 2 runs (207 to 208 atoms): 103 to 201 s each on 16 vCPUs (AMD EPYC, AMD EPYC 9755).", "r²SCAN displacements of hydrogen in our DFT code, 3 runs (209 atoms): 241 to 278 s each on 16 vCPUs (AMD EPYC 9755)."]}